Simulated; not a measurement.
{"formula": "La2In3SnTe6", "space_group": "C2/m", "property": "Mössbauer parameters", "of": {"nucleus": "119Sn"}, "method": {"name": "r²SCAN+rVV10", "program": "dft", "known_error": "In our tests its isomer shifts missed 27 measured ones by 0.12 mm/s on average, and its splittings were typically a quarter off, and too large for tin(II)."}, "notes": ["The parameters are for atoms at rest. Velocities are for the γ ray of 23.87 keV. The splitting has the sign of eQVzz, for the excited level's tabulated quadrupole moment Q of −132 mb (Stone, IAEA, INDC(NDS)-0833, 2021).", "The isomer shift is against CaSnO₃ or SnO₂, from the density at the nucleus by a straight line that is fitted to the measured shifts of 27 sites. How well it ranks similar crystals hasn't been tested.", "Spin–orbit coupling is left out, which can move the gradients at and beside In, Sn and Te. In our tests it moved some heavy elements' by next to nothing, and Bi's in Bi₂Se₃ by over half.", "Where the asymmetry is near 1, the signs and Vzz's axis say little."], "structure": {"cell": {"a": 20.308, "b": 4.495, "c": 9.35, "beta": 105.41}, "sites": [["La", "4i", 0.3361, 0, 0.169], ["In", "2a", 0, 0, 0], ["In", "4i", 0.3311, 0, 0.6627], ["Sn", "2c", 0, 0, 0.5], ["Te", "4i", 0.1635, 0, 0.5888], ["Te", "4i", 0.1694, 0, 0.0794], ["Te", "4i", 0.4994, 0, 0.251]], "relaxed_in": "r²SCAN+rVV10", "starting_structure": "a calculated one from the Alexandria database"}, "values": {"sites": {"Sn": {"isomer_shift_mm_per_s": 3.49, "quadrupole_splitting_mm_per_s": 0.19, "Vzz_1e21_V_per_m2": -2.03, "asymmetry": 0.93, "Vzz_axis": "at 52° to its shortest bond (to Te)"}}}, "ground_state": {"method": "r²SCAN+rVV10", "program": "dft", "energy_above_hull_meV_per_atom": 118, "magnetic_order": "none"}, "notes_on_the_results": {"notes": ["At Sn, a coarser mesh of k-points changes the quadrupole splitting by 0.03 mm/s.", "By Löwdin's projections, Sn's valence shell holds 1.88 s and 1.93 p electrons, of which the p orbital along the axis of Vzz holds 0.65 electrons, and the two across it 0.64 each on average. These counts move charge from anions to cations, so they compare only between sites with like neighbours, and to about 0.03 electron. In our tests an imbalance of under 0.2 electron followed the gradient poorly. In a few test crystals an s electron was worth about +3.6 mm/s of shift, and a p electron −0.4.", "The remaining notes are on the crystal's structure and ground state.", "The ground state's Fermi level lies about 0.8 eV below a gap of about 0.3 eV, with 1 hole between them for every 12 atoms."]}, "run_times": {"this_property": ["r²SCAN+rVV10 single point with electric field gradients, 2 runs (12 atoms): 26 s (240 k-points) and 82 s (525 k-points) on 16 vCPUs (Intel Xeon).", "r²SCAN+rVV10 single point (12 atoms, 240 k-points): 47 s on 16 vCPUs (Intel Xeon).", "Together these used 41 vCPU-minutes."]}}